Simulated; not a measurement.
{"formula": "Ca3MgSc3Se8", "space_group": "R-3m", "property": "Bader charges", "method": {"name": "r²SCAN, with Bader's analysis of the density", "program": "our DFT code", "known_error": "In our tests on over 100 crystals, our DFT code's and VASP's mean charges of an element differed by 0.01 e in the median, and by about 0.3 e at most, in perchlorates, where our DFT code's match a calculation with all the electrons."}, "notes": ["A Bader charge is not an oxidation state: in a salt it's usually smaller, and in an alloy it also counts how the atoms share the space.", "Our own script averages the atoms' charges, and gives any maximum of the density on a bond between two like atoms of a non-metal or metalloid to those atoms.", "Electrons between the atoms, as in an electride, count as an atom's unless the density has a maximum there."], "structure": {"cell": {"a": 7.889, "c": 20.028}, "sites": [["Ca", "9d", 0.5, 0, 0.5], ["Mg", "3a", 0, 0, 0], ["Sc", "9e", 0.5, 0, 0], ["Se", "6c", 0, 0, 0.2564], ["Se", "18h", 0.1651, 0.8349, 0.5907]], "relaxed_in": "r²SCAN", "starting_structure": "a calculated one from the Alexandria database"}, "values": {"mean_charges_e": {"Ca": 1.47, "Mg": 1.68, "Sc": 1.77, "Se": -1.43}, "mean_basin_volumes_Å3": {"Ca": 13.6, "Mg": 6.0, "Sc": 11.2, "Se": 34.9}}, "ground_state": {"method": "r²SCAN", "program": "our DFT code", "energy_above_hull_meV_per_atom": 49, "magnetic_order": "none"}, "notes_on_the_results": {"notes": ["The remaining notes are on the crystal's structure and ground state.", "The ground state's Fermi level lies about 0.5 eV above a gap of about 1.4 eV, with 1 electron between them for every 15 atoms."]}, "run_times": {"this_property": ["Our DFT code, r²SCAN single point with Bader charges (15 atoms, 320 k-points): 19 s on 16 vCPUs (Intel Xeon)."]}}